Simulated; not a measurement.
{"formula": "Fe4Ru8GaSi3", "space_group": "R-3m", "property": "magnetocrystalline anisotropy and orbital moments", "method": {"name": "r²SCAN with spin–orbit coupling, in the projected form, by second variation, summed by tetrahedra", "program": "dft", "known_error": "On 20 ferromagnetic metals in our tests, given their measured structures and orders, it had the measured easy direction for 16 and the anisotropy constant within a factor of two for 10, but another order can reverse its sign. r²SCAN has no unique form for spins that can tilt. On 60 random magnets with small cells, in the DFT code but with smearing, older PAW data and coarser k-meshes, the spin–orbit part in its multicollinear form, which we trust less, differed from the projected form's by a median of 21%, and had the other sign for 6. In the projected form, second variation came within 10% of self-consistent runs for 56 of the 58 of those that had both."}, "notes": ["The anisotropy field is 2K/M, the magnetic hardness is √(K/μ₀M²), and the bound on the energy product is for a coercivity as large as that field.", "The anisotropy is for 0 K, and includes the dipolar energy. We haven't tested the orbital moments against measurements.", "An element's sites are numbered as they come in the structure.", "The remaining notes are on the crystal's structure and ground state.", "r²SCAN can give a metal moments that are too large, or that the real one lacks, and can choose the wrong order."], "structure": {"cell": {"a": 4.166, "c": 40.827}, "sites": [["Fe", "6c", 0, 0, 0.1253], ["Fe", "6c", 0, 0, 0.3747], ["Ru", "6c", 0, 0, 0.0643], ["Ru", "6c", 0, 0, 0.1875], ["Ru", "6c", 0, 0, 0.3108], ["Ru", "6c", 0, 0, 0.438], ["Ga", "3a", 0, 0, 0], ["Si", "3b", 0, 0, 0.5], ["Si", "6c", 0, 0, 0.2496]], "relaxed_in": "r²SCAN", "starting_structure": "a calculated one, made by putting other elements into a structure from the Materials Project or the Crystallography Open Database and relaxing it with the learned potential PET-OMat"}, "values": {"anisotropy_constant_MJ_per_m3": 0.2, "anisotropy_energy_meV_per_magnetic_atom": 0.064, "easy_axis": "c", "direction_is_clear_of_the_k_point_error": true, "anisotropy_field_T": 0.57, "magnetic_hardness_parameter": 0.57, "bound_on_the_energy_product_kJ_per_m3": 156, "spin_magnetisation_T": 0.88, "orbital_moments_μB": {"spins along c": {"Fe1": 0.057, "Fe2": 0.061, "Ru1": -0.007, "Ru2": 0.002, "Ru3": -0.014, "Ru4": -0.006}, "spins along a": {"Fe1": 0.059, "Fe2": 0.059, "Ru1": -0.008, "Ru2": -0.002, "Ru3": -0.004, "Ru4": -0.006}}}, "ground_state": {"method": "r²SCAN", "program": "dft", "energy_above_hull_meV_per_atom": 0, "magnetic_order": "ferromagnetic"}, "notes_on_the_results": {"notes": ["Spin–orbit coupling is added to the collinear state by second variation. In r²SCAN the spin moments within atomic spheres are Fe1 3.15, Fe2 3.15, Ru1 0.32, Ru2 0.41, Ru3 0.44, Ru4 0.35 μB. The magnetic atoms are taken to be those of Fe1 and Fe2.", "The easy axis is c. Spins at right angles to it, along a, cost 0.064 meV per magnetic atom more, so K = 0.200 MJ/m³, to within about 0.040 from the k-points and how they are summed.", "In meV per magnetic atom, the energy along a less that along c is made of +0.058 from spin–orbit coupling in second variation with smearing, +0.006 from removing the smearing and +0.000 from the dipolar fields between the atoms (without a sample's shape). Half the change in each element's spin–orbit energy is Fe +0.001, Ru +0.053, Ga +0.001, Si +0.000. That splits what two elements cause together equally between them, and would add up to the first part if second order were exact.", "Orbital moments are means over a site's atoms, projected on orthogonalised (Löwdin) atomic orbitals, in second variation, and positive where parallel to the atom's spin.", "The dipolar part is summed over the spin density of the run without spin–orbit coupling. It leaves out each atom's field on itself, taking an atom to be all the points that lie nearest to it.", "In its projected form, r²SCAN sees the spin density only along the direction that is being tested, so a tilt of the spins away from that direction has no exchange field.", "The finest k-mesh has 5,292 points. The directions' energies are summed on it by tetrahedra, which have no smearing but converge more slowly with the k-mesh. The density, the spin and orbital moments and the elements' shares have a Gaussian smearing of 0.1 eV. The PAW data and the cutoff, of 561 eV, are the defaults of the DFT code."]}, "run_times": {"this_property": ["r²SCAN single point (16 atoms, 196 k-points, spin-polarised): 32 s on 4 vCPUs (Intel Xeon).", "NumPy and SciPy, dipolar sum over the spin density: 12 s on 4 vCPUs (Intel Xeon).", "r²SCAN single point with force-theorem magnetic anisotropy, continued from the converged state, 3 runs (16 atoms, 196 k-points, spin-polarised): from 1.8 min to 13 min (5,292-point k-mesh for the non-self-consistent bands) on 4 vCPUs (Intel Xeon), summing to 21 min.", "Together these used 87 vCPU-minutes."]}}